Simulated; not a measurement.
{"formula": "PbBr2", "space_group": "Pnma", "property": "surface energy and band edges", "of": {"face": "(0 0 1)", "termination": "Br, with Pb at 0.69 Å beneath it as cut"}, "method": {"name": "r²SCAN+rVV10 on a slab, with HSE06 for the band edges that are marked so", "program": "dft", "known_error": "In our tests on ten faces, ionisation energies were on average 0.4 eV off in HSE06 and 0.8 in r²SCAN, and up to 1.1 and 1.7 too low (MgO), and seven faces' affinities 0.3 and 0.4 eV off on average, and up to 0.9 and 1.2; the surface energy is untested."}, "notes": ["The band edges are the crystal's own, and leave out the face's states in the gap.", "The cut breaks 5.3 Pb–Br (3.26 Å) bonds per nm², for the two new faces together.", "The slab is bare and stoichiometric. A learned potential (PET-OMat) chose its cut, and r²SCAN+rVV10 relaxed it from the crystal's own positions, with its middle held. A reconstruction may have been missed.", "The remaining notes are on the crystal's structure and ground state.", "Without spin–orbit coupling, the gap in r²SCAN+rVV10 of a halide of Tl or Pb is typically about 10% too narrow.", "With spin–orbit coupling a gap in r²SCAN+rVV10 is usually too narrow, so it needn't be nearer the real one than the gap without."], "structure": {"cell": {"a": 8.005, "b": 4.725, "c": 9.581}, "sites": [["Pb", "4c", 0.2344, 0.25, 0.0896], ["Br", "4c", 0.0172, 0.25, 0.8384], ["Br", "4c", 0.1419, 0.25, 0.4206]], "relaxed_in": "r²SCAN+rVV10", "starting_structure": "a calculated one from the Materials Project", "slab": {"atoms": 36, "thickness_A": 28.7, "surface_cell": {"a": 4.72, "b": 8.0, "gamma": 90.0}}}, "values": {"surface_energy_J_per_m2": 0.23, "ionisation_energy_eV": 6.66, "electron_affinity_eV": 3.12, "ionisation_energy_hse06_eV": 7.0, "electron_affinity_hse06_eV": 2.95, "gap_at_face_eV": 3.28, "empty_surface_states_below_conduction_bottom_eV": 0.26, "tensile_surface_stress_averaged_over_directions_N_per_m": 0.2, "outer_atoms_move_out_from_slab_middle_A": {"Br": 0.14}}, "ground_state": {"method": "r²SCAN+rVV10", "program": "dft", "energy_above_hull_meV_per_atom": 0, "magnetic_order": "none"}, "notes_on_the_results": {"notes": ["The values leave out spin–orbit coupling, which takes the crystal's gap from 3.54 to 2.89 eV, and can move both band edges."]}, "run_times": {"this_property": ["The learned potential PET-OMat, first guess at the structure, which DFT may not use (12 atoms): 21 s on 4 vCPUs (AMD EPYC).", "The learned potential PET-OMat, screening and relaxations of candidate slabs, 3 runs (at most 128 atoms): from 61 s (1 face) to 7.5 min (13 faces) on 16 vCPUs (AMD EPYC), summing to 9.6 min.", "r²SCAN+rVV10 relaxation in a fixed cell, 8 runs (8 k-points, cell with vacuum): from 13 s (24 atoms, 6 steps) to 53 s (24 atoms, 13 steps) on 16 vCPUs, summing to 4.4 min.", "r²SCAN+rVV10 single point, 7 runs (cell with vacuum): from 7 s (24 atoms, 10 k-points) to 34 s (36 atoms, 15 k-points) on 16 vCPUs, summing to 1.9 min.", "r²SCAN+rVV10 single point, 8 runs: from 9 s (12 atoms, 45 k-points) to 86 s (24 atoms, 15 k-points, cell with vacuum) on 4 vCPUs (Intel Xeon), summing to 3.2 min.", "r²SCAN+rVV10 single point with band energies, 4 runs (36 atoms, cell with vacuum): from 19 s (15 k-points, bands at 18 k-points) to 43 s (15 k-points, bands at 22 k-points) on 16 vCPUs, summing to 2.1 min.", "r²SCAN+rVV10 single point with band energies, 2 runs (12 atoms, bands at 1 k-point): 16 s (16 k-points) and 19 s (45 k-points) on 4 vCPUs (Intel Xeon).", "HSE06 single point with band energies (12 atoms, 16 k-points, bands at 7 k-points): 25 s on 16 vCPUs (Intel Xeon).", "HSE06 single point, 4 runs (24 atoms, cell with vacuum): from 31 s (3 k-points) to 1.7 min (6 k-points) on 16 vCPUs, summing to 3.8 min.", "Together these used 6.2 vCPU-hours.", "These runs were for 4 cuts of its faces together."]}}